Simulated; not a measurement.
{"formula": "PdCu3", "space_group": "Pm-3m", "property": "relaxed structure and ground state", "method": {"name": "OFR2", "program": "VASP 6.6.1", "in_general": "The crystal is relaxed with density functional theory in VASP, a plane-wave PAW code, using OFR2, a meta-GGA functional that takes the density's Laplacian in place of the orbitals' kinetic energy, with spin. DFT starts from a learned potential's guess (PET-MAD or PET-OMat) where that lies near the starting structure, and from the starting structure too where the guess goes far. A few collinear magnetic orders are tried wherever a moment survives, and the relaxation keeps the starting symmetry unless such an order lowers it. All this is at 0 K, for perfectly ordered crystals, without zero-point energy, spin–orbit coupling, a Hubbard U or long-range dispersion forces. VASP gives the energies, forces and stresses, and our own optimiser moves the atoms and the cell, with the stress corrected for the finite cutoff. In our tests 14 of 17 magnets with up to four atoms gave a result, for 4 to 38 core-hours each, and most larger ones hadn't after three hours on 16 CPUs. Its stress missed its energy's slope by enough to move the volumes of elemental H, Mn and Fe by 4 to 5%, and its forces on Zr were noisy by up to 0.08 eV/Å. Two elements that it doesn't take here converged in it to energies that seem too low by over 0.1 eV per atom, and a compound could do the same.", "caveats": ["In our tests this functional took one or more elements, which it isn't run on, to energies that seem too low by over 0.1 eV per atom. A compound could do the same."]}, "structure": {"cell": {"a": 3.653}, "sites": [["Pd", "1a", 0, 0, 0], ["Cu", "3c", 0, 0.5, 0.5]], "relaxed_in": "OFR2", "starting_structure": "a measured one from the Crystallography Open Database", "before_relaxation": {"space_group": "Pm-3m", "cell": {"a": 3.69}, "sites": [["Pd", "1a", 0, 0, 0], ["Cu", "3c", 0, 0.5, 0.5]]}}, "values": {"volume_Å3_per_atom": 12.18, "density_g_per_cm3": 10.12, "formation_energy_eV_per_atom": -0.096, "band_gap_eV": 0.0, "magnetic_order": "none"}, "measured": ["Measured at an unlisted temperature: a = 3.690 Å (Wyckoff, The Structure of Crystals, second edition, 1931; COD 5910109). Cells that old were often given in kX units, and so may be 0.2% too short. The relaxed volume is 3.0% smaller."], "notes_on_the_results": {"notes": ["Relaxed PdCu₃: space group Pm-3m, 4 atoms in the primitive cell, 12.18 Å³ per atom, 10.12 g/cm³", "Neighbours: Pd has 12 Cu at 2.58 Å [cuboctahedron]. Cu has 4 Pd at 2.58 Å and 8 Cu at 2.58 Å [cuboctahedron]. The shortest Pd–Pd distance is 3.65 Å.", "Formation energy: −0.096 eV per atom, from fcc Pd (space group Fm-3m, ferromagnetic in OFR2, unlike the real metal) and fcc Cu (space group Fm-3m).", "Magnetism: no moments. No lower state came from starting with parallel spins.", "Band gap (OFR2): none, so it is a metal. The density of states at the Fermi level, averaged over about 0.1 eV, is 0.37 per eV per atom."]}, "run_times": {"this_calculation": ["VASP, OFR2 single point, 3 runs (4 atoms, light settings): from 37 s (500 k-points) to 64 s (500 k-points, spin-polarised) on 4 vCPUs (AMD EPYC), summing to 2.4 min.", "The learned potential PET-OMat, finite-difference Hessian to precondition DFT's relaxation, 2 runs (4 atoms): 6 to 9 s each on 4 vCPUs (AMD EPYC).", "VASP, OFR2 relaxation (4 atoms, 500 k-points, 3 steps): 2.0 min on 4 vCPUs (AMD EPYC).", "VASP, OFR2 relaxation (4 atoms, 2,916 k-points, 3 steps): 2.9 min on 16 vCPUs (AMD EPYC).", "VASP, OFR2 single point with band energies (4 atoms, 11×11×11 k-mesh, bands at 91 k-points): 84 s on 4 vCPUs (AMD EPYC).", "Together these used 70 vCPU-minutes."]}}